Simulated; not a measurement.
{"formula": "Ba4O3", "space_group": "P-43m", "property": "Seebeck coefficient against doping and temperature", "of": {"carriers": "holes"}, "method": {"name": "Boltzmann equation at a constant relaxation time, on r²SCAN's bands with spin–orbit coupling and without rVV10", "program": "The DFT code and BoltzTraP2 26.3.1", "known_error": "In our tests on 18 doped crystals with gaps under 1 eV in r²SCAN, it missed 76 measured coefficients by 24 μV/K in the median, and nine in ten by under 100."}, "notes": ["BoltzTraP2 interpolated the bands from 139 k-points that symmetry leaves distinct, and misses further points near the edges by about 1 meV.", "Each mass is that of one parabolic band with as many holes and the same conductivity or Seebeck coefficient. Those are of the holes alone, and count the undoped crystal's own among them.", "While one sign of carrier conducts, the coefficient depends on how the relaxation time changes with energy, and not on its length. The second set of values has scattering in proportion to the density of states, which in doped crystals missed measurements by more, nearly always falling short, and sometimes had the wrong sign.", "Doping only moves the Fermi level in the static crystal's bands, which is crude at 10²¹ per cm³. Phonon drag and polarons are left out, and whether the crystal can be so doped or so heated isn't calculated."], "caution": "Some of these results are doubtful; see the notes after them.", "values": {"net_doping_per_cm3": [1e+18, 1e+19, 1e+20, 1e+21], "seebeck_coefficient_microvolt_per_K": {"300 K": [517, 342, 161, 62], "600 K": [-40, 170, 248, 101], "900 K": [-22, 10, 199, 126]}, "seebeck_coefficient_with_scattering_by_density_of_states_microvolt_per_K": {"300 K": [472, 288, 111, 14], "600 K": [22, 179, 180, 48], "900 K": [1, 26, 156, 80]}, "conductivity_over_relaxation_time_1e18_per_ohm_m_s": {"300 K": [0.053, 0.52, 5.0, 41], "600 K": [0.75, 0.85, 4.6, 38], "900 K": [3.5, 3.5, 5.2, 34]}, "undoped_seebeck_coefficient_microvolt_per_K": {"300 K": -152, "600 K": -67, "900 K": -26}, "undoped_seebeck_coefficient_with_scattering_by_density_of_states_microvolt_per_K": {"300 K": 32, "600 K": -2, "900 K": -2}, "undoped_conductivity_over_relaxation_time_1e18_per_ohm_m_s": {"300 K": 0.013, "600 K": 0.76, "900 K": 3.6}, "undoped_carriers_of_each_sign_per_cm3": {"300 K": 9.8e+16, "600 K": 7.1e+18, "900 K": 4e+19}, "fermi_level_below_the_valence_band_top_eV": {"300 K": [-0.1, -0.04, 0.04, 0.2], "600 K": [-0.15, -0.12, -0.01, 0.18], "900 K": [-0.15, -0.14, -0.06, 0.16]}, "conductivity_mass_in_electron_masses": {"300 K": [0.54, 0.54, 0.56, 0.69], "600 K": [0.61, 0.61, 0.62, 0.74], "900 K": [0.7, 0.7, 0.71, 0.82]}, "seebeck_mass_in_electron_masses": {"300 K": [1.4, 1.4, 1.5, 2.1], "600 K": [1.6, 1.6, 1.6, 1.8], "900 K": [1.6, 1.6, 1.7, 1.6]}, "highest_power_factor_over_relaxation_time_1e10_W_per_m_K2_s": {"300 K": 16, "600 K": 42, "900 K": 58}, "doping_at_that_power_factor_per_cm3": {"300 K": 1e+21, "600 K": 6e+20, "900 K": 7e+20}, "seebeck_coefficient_at_that_power_factor_microvolt_per_K": {"300 K": 62, "600 K": 130, "900 K": 155}, "with_a_coefficient_of_at_least_100_microvolt_per_K": {"highest_power_factor_over_relaxation_time_1e10_W_per_m_K2_s": {"300 K": 13}, "doping_at_that_power_factor_per_cm3": {"300 K": 3e+20}, "seebeck_coefficient_at_that_power_factor_microvolt_per_K": {"300 K": 101}}, "gap_of_these_bands_eV": 0.33}, "structure": {"cell": {"a": 6.029}, "sites": [["Ba", "4e", 0.2673, 0.2673, 0.2673], ["O", "3c", 0, 0.5, 0.5]], "relaxed_in": "r²SCAN+rVV10", "starting_structure": "a calculated one from the Alexandria database"}, "ground_state": {"method": "r²SCAN+rVV10", "program": "dft", "energy_above_hull_meV_per_atom": 123, "magnetic_order": "none"}, "notes_on_the_results": {"notes": ["The undoped crystal's own electrons and holes change the coefficient by 10 μV/K or more up to 10¹⁸ per cm³ at 300 K, up to 10¹⁹ at 600 K and up to 10²⁰ at 900 K, and the second set's often at heavier doping and lower temperature too. Those values, of which some even have their sign reversed, hang on the gap, and on giving electrons and holes the same relaxation time. r²SCAN usually makes a gap too narrow. HSE06 gives these bands a gap of 0.46 eV.", "The bands have a gap of 0.33 eV, against a gap of 0.33 eV without spin–orbit coupling.", "Within 0.3 eV of their top, the valence bands have maxima at M (3 valleys). Valleys with a barrier of under 15 meV between them count as one.", "The undoped values hang on the gap, and the coefficient above all on the assumption that electrons and holes have the same relaxation time. At 300 K the two sets disagree even in its sign, so the bands alone don't settle it. At 300 K they hold only for a perfect crystal, since a real one's defects can outnumber so few carriers.", "The highest power factor is sought among the dopings of 10¹⁷ to 10²¹ per cm³ that give the coefficient the carriers' own sign, and leave the Fermi level within 0.5 eV of the gap. At 300 K it is still rising at one of those limits. At 300 K its coefficient is under 100 μV/K in size, so the carriers' own conduction of heat would leave a poor thermoelectric.", "The remaining notes are on the crystal's structure and ground state.", "Another structure of this formula, one from Alexandria in space group R-3m, lies 79 meV per atom below the crystal.", "In r²SCAN+rVV10, a gap as narrow as this crystal's is often half the real one, or less."]}, "run_times": {"this_property": ["r²SCAN single point, 2 runs (7 atoms): 7 s (54 k-points) and 9 s (256 k-points) on 4 vCPUs (AMD EPYC).", "r²SCAN single point with band energies, 3 runs (7 atoms, 5×5×5 k-mesh): from 8 s (bands at 10 k-points) to 16 s (bands at 28 k-points) on 4 vCPUs (AMD EPYC), summing to 38 s.", "r²SCAN+SOC single point with band energies, 4 runs (7 atoms, 5×5×5 k-mesh): from 10 s (bands at 19 k-points) to 13 s (bands at 59 k-points) on 16 vCPUs (AMD EPYC), summing to 43 s.", "BoltzTraP2, band interpolation and Boltzmann transport (7 atoms, 14 bands, 139 irreducible k-points): 8 s on 4 vCPUs (Intel Xeon).", "BoltzTraP2, band interpolation and search for valleys (7 atoms, 14 bands, 139 irreducible k-points): 5 s on 4 vCPUs (Intel Xeon).", "Together these used 16 vCPU-minutes."]}}